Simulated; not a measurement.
{"formula": "Hg2CdGeF6", "space_group": "C2/m", "property": "spin–orbit splittings at the band edges", "method": {"name": "r²SCAN with spin–orbit coupling", "program": "dft", "known_error": "In our tests on 11 semiconductors with no atom heavier than tellurium, r²SCAN's split-off energies were typically 5% under the measured ones (in Carrier and Wei, arXiv:cond-mat/0403409), while its gaps are usually too narrow, and its spin splittings have had only one test against measurement (Sakano et al., arXiv:1205.3005)."}, "notes": ["The bands, and so the gap, were made self-consistent with spin–orbit coupling, with no atom moved.", "The crystal has an inversion, which with time reversal keeps every level twofold, so no band's spins are split.", "Coordinates of k are in the reciprocal axes of the conventional cell.", "The remaining notes are on the crystal's structure and ground state.", "The gap of a halide in r²SCAN+rVV10 is typically 25 to 35% too narrow, by our tests."], "values": {"r²SCAN_gap_without_the_coupling_eV": 2.71, "r²SCAN_gap_with_the_coupling_eV": 2.67, "valence_top_at": "near k = (0.78, 0, −0.28)", "conduction_bottom_at": "near k = (1, 0.24, 0)", "valence_spin_splitting_meV": 0, "valence_spin_splitting_coefficient_α_eV_Å": 0, "conduction_spin_splitting_meV": 0, "conduction_spin_splitting_coefficient_α_eV_Å": 0}, "structure": {"cell": {"a": 11.544, "b": 5.817, "c": 4.929, "beta": 91.11}, "sites": [["Hg", "4i", 0.2185, 0, 0.8041], ["Cd", "2a", 0, 0, 0], ["Ge", "2d", 0, 0.5, 0.5], ["F", "4i", 0.3769, 0, 0.2806], ["F", "8j", 0.0687, 0.2789, 0.2962]], "relaxed_in": "r²SCAN+rVV10", "starting_structure": "a calculated one from the Alexandria database"}, "ground_state": {"method": "r²SCAN+rVV10", "program": "dft", "energy_above_hull_meV_per_atom": 81, "magnetic_order": "none"}, "notes_on_the_results": {"notes": ["Without the coupling, neither edge is a threefold level that lies clear of the other bands, so no split-off energy is given."]}, "run_times": {"this_property": ["r²SCAN single point, 2 runs (10 atoms): 9 s (60 k-points) and 34 s (240 k-points) on 4 vCPUs (Intel Xeon).", "r²SCAN single point with band energies, 3 runs (10 atoms, 60 k-points): from 25 s (bands at 44 k-points) to 42 s (bands at 117 k-points) on 4 vCPUs (Intel Xeon), summing to 95 s.", "r²SCAN+SOC single point with band energies (10 atoms, 60 k-points, with a search for the band edges over many further k-points): 12 s on 16 vCPUs (Intel Xeon).", "Together these used 12 vCPU-minutes."]}}